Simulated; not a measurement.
{"formula": "Mg2GeSe4", "space_group": "Pnma", "property": "point defect", "of": {"defect": "Li on Mg's site", "site": ["Mg", "4c", 0.2312, 0.25, 0.4968]}, "method": {"name": "HSE06 supercell at one k-point, with the atoms held where r²SCAN left them after a search in PBEsol, and corrected for its size", "program": "VASP 6.6.1, with our DFT code for the band gap and the permittivities, and pydefect 0.10.1 for the correction", "known_error": "Only two deep acceptors' levels were checked, which were 0.06 and 0.13 eV deeper than measured; it binds localised holes less deeply than our study in r²SCAN, by up to 2 eV in the widest gaps."}, "notes": ["This Li has no valence electron left to give once the defect's charge is −1, so at +1 the further holes are on the host's atoms. Only the nearest neighbours are listed, so longer bonds may be left out.", "The remaining notes are on the crystal's structure and ground state.", "The gap in r²SCAN is typically 20 to 30% too narrow, by our tests."], "caution": "Some of these results are doubtful; see the notes after them.", "structure": {"cell": {"a": 13.503, "b": 7.856, "c": 6.341}, "sites": [["Mg", "4a", 0, 0, 0], ["Mg", "4c", 0.2312, 0.25, 0.4968], ["Ge", "4c", 0.4116, 0.25, 0.9108], ["Se", "4c", 0.0709, 0.25, 0.748], ["Se", "4c", 0.4073, 0.25, 0.2787], ["Se", "8d", 0.168, 0.5157, 0.2458]], "relaxed_in": "r²SCAN", "starting_structure": "a calculated one from the Materials Project"}, "values": {"host_band_gap_eV": 2.43, "stable_charges": [1, -1], "transition_levels": [{"charges": "+1/-1", "above_valence_band_eV": 0.42, "below_conduction_band_eV": 2.01}]}, "ground_state": {"method": "r²SCAN", "program": "our DFT code", "energy_above_hull_meV_per_atom": 0, "magnetic_order": "none"}, "notes_on_the_results": {"notes": ["Charges from +3 to −1 were calculated, in a supercell of 56 atoms whose images lie 10.1 Å apart. There, at one mean-value k-point, away from Γ, VASP relaxed 15 defect structures with PBEsol, and then, with r²SCAN, the best at each charge that the defect held. A relaxation stops, often at its first step in the second functional, once it is predicted to gain under 4 meV more in the first or 8 meV in the second, and that gain is counted. One that runs out of steps may have up to 50 meV left. The size correction (after Kumagai and Oba) uses a static permittivity of 9.8 to 11.5 by axis. Of two sites it is on the one that is lowest at a charge of −1, by 0.16 eV in PBEsol. Its other charges were started only there, and on another site its levels may differ.", "VASP then ran HSE06 on four of the defect's structures and on the perfect cell, with the atoms held. Those are the states that were stable in r²SCAN or might become so, and the hybrid hasn't tested any other charge. The valence-band top is the perfect cell's highest level, moved by r²SCAN's step from its k-point to the true top, and the gap of 2.4 eV is HSE06's by our DFT code.", "As the Fermi level rises through the gap, the defect's charge goes from +1 to −1. (+1/−1) lies 0.42 eV above the valence-band top and 2.01 eV below the conduction-band bottom. It takes more than one electron at once (negative U), and there the charge 0 lies 0.24 eV higher.", "Counting from the valence-band top, the study from r²SCAN's energies, in the same gap, has (+1/0) at 0.32 eV; (0/−1) at 0.40 eV. That study's energy at a charge of 0 isn't plain r²SCAN's, whose self-interaction tends to spread a carrier. The trapped hole's energy is taken from its orbital, as calculated in the same structure without that carrier.", "At a charge of −1, it has 6 Se at 2.65 to 2.85 Å, where Mg had 6 Se at 2.69 to 2.78 Å. At a charge of +1, it has 6 Se at 2.49 to 2.95 Å, where Mg had 6 Se at 2.69 to 2.78 Å, and lies 0.5 Å off the site, and 2 Se atoms have moved 0.8 to 0.9 Å off their sites, and two Se have formed a bond of 2.38 Å.", "With self-interaction taken out, the study in r²SCAN traps a hole 0.40 eV from the valence-band top, at a charge of 0. Methods can differ by half an eV or more on such a carrier, even on one structure.", "HSE06 often makes so wide a gap too narrow, by a few tenths of an eV or, in the widest, by over 2 eV, so levels may lie further from one edge or both than is given, and one just inside the true gap may be missed.", "The remaining notes are on the crystal's structure and ground state.", "Learned potentials relaxed some other structures of this formula and put them higher, and DFT didn't calculate them, so one may still be lower."]}, "run_times": {"this_property": ["Our DFT code, r²SCAN single point (28 atoms, 18 k-points): 24 s on 4 vCPUs (AMD EPYC).", "Our DFT code, HSE06 single point with band energies (28 atoms, 18 k-points, bands at 1 k-point): 2.7 min on 32 vCPUs (AMD EPYC).", "Our DFT code, r²SCAN single point with band energies (28 atoms, 32 k-points, bands at 4 k-points): 13 s on 16 vCPUs (AMD EPYC).", "Our DFT code, r²SCAN DFPT Γ-point phonons, permittivity and Born charges with their ground state (28 atoms, 24 k-points, further k-points of its own for the field's response): 5.5 min on 16 vCPUs (AMD EPYC).", "pydefect, finite-size charge corrections, 25 runs: 2 to 4 s each on 4 vCPUs, summing to 73 s.", "Its runs, timed or not, include those on the perfect crystal, and the semilocal search for the defect's structures."]}}